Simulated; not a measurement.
{"formula": "Y2Ir2Sn", "space_group": "C2/c", "property": "Mössbauer parameters", "of": {"nucleus": "193Ir"}, "method": {"name": "r²SCAN", "program": "dft", "known_error": "These runs use's own PAW data, which differ from the ground state's."}, "notes": ["Spin–orbit coupling is left out, which can move the gradients at and beside Ir and Sn. In our tests it moved some heavy elements' by next to nothing, and Bi's in Bi₂Se₃ by over half.", "Where the asymmetry is near 1, the signs and Vzz's axis say little."], "structure": {"cell": {"a": 10.059, "b": 5.515, "c": 8.021, "beta": 104.32}, "sites": [["Y", "8f", 0.1466, 0.1572, 0.1486], ["Ir", "8f", 0.1401, 0.3592, 0.4996], ["Sn", "4e", 0, 0.6586, 0.25]], "relaxed_in": "r²SCAN", "starting_structure": "a calculated one from the Alexandria database"}, "values": {"sites": {"Ir": {"isomer_shift_mm_per_s": 1.23, "quadrupole_splitting_mm_per_s": -3.68, "Vzz_1e21_V_per_m2": -21.1, "asymmetry": 0.92, "Vzz_axis": "towards a neighbouring Ir"}}}, "ground_state": {"method": "r²SCAN", "program": "dft", "energy_above_hull_meV_per_atom": 0, "magnetic_order": "none"}, "notes_on_the_results": {"notes": ["The parameters are for atoms at rest. Velocities are for the γ ray of 73 keV. The splitting has the sign of eQVzz, for the ground level's tabulated quadrupole moment Q of +751 mb (Stone, IAEA, INDC(NDS)-0833, 2021).", "By Löwdin's projections in the DFT code, Ir's d orbitals hold 8.15 electrons, and dxy + dx²−y² − (dxz + dyz)/2 − dz² is +0.20, with z along the axis of Vzz. These counts move charge from anions to cations, so they compare only between sites with like neighbours, and to about 0.03 electron. A positive imbalance makes Vzz more positive, but uneven p orbitals, which aren't counted, often outweigh it.", "The isomer shift is against Ir metal, from the density at the nucleus by a straight line that is fitted to the measured shifts of 7 sites. So few sites make the known error itself unsure, and five of them are complex ions, which we calculated in salts of our own choice."]}, "run_times": {"this_property": ["r²SCAN single point with electric field gradients (10 atoms, 1,920 k-points): 59 s on 16 vCPUs (Intel Xeon).", "r²SCAN single point with electric field gradients on a coarser k-mesh as a check (10 atoms, 1,008 k-points): 4.2 min on 4 vCPUs (Intel Xeon).", "r²SCAN single point (10 atoms, 405 k-points): 15 s on 16 vCPUs (AMD EPYC).", "Together these used 36 vCPU-minutes."]}}